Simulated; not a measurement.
{"formula": "La2Au3GaAl4", "space_group": "P-4m2", "property": "plasma frequency and Fermi velocity", "method": {"name": "r²SCAN", "program": "The DFT code and BoltzTraP2 26.3.1", "known_error": "In our tests on 28 metals, its plasma frequencies missed the measured ones by 13% in the median and were mostly too high, most of all in the magnets Fe and FeSn, at 1.7 and 2.6 times the measured."}, "notes": ["BoltzTraP2 interpolated the bands from 252 irreducible k-points. The sums over the Fermi surface are at 300 K, without spin–orbit coupling. The plasma frequency is Drude's, unscreened. All electrons are taken to have one mean free path λ, which isn't calculated. Correlations that make electrons heavier are left out."], "structure": {"cell": {"a": 4.414, "c": 10.6}, "sites": [["La", "2g", 0, 0.5, 0.247], ["Au", "1a", 0, 0, 0], ["Au", "2g", 0, 0.5, 0.6283], ["Ga", "1b", 0.5, 0.5, 0], ["Al", "1c", 0.5, 0.5, 0.5], ["Al", "1d", 0, 0, 0.5], ["Al", "2g", 0, 0.5, 0.866]], "relaxed_in": "r²SCAN", "starting_structure": "a calculated one from the Alexandria database"}, "values": {"plasma_frequency_eV": 4.74, "rms_fermi_velocity_1e5_m_per_s": 6.91, "resistivity_times_mean_free_path_1e-16_ohm_m2": 15.7, "lowest_plasma_frequency_eV": 3.3, "highest_plasma_frequency_eV": 5.31, "resistivity_times_mean_free_path_along_best_axis_1e-16_ohm_m2": 12.5, "resistivity_times_mean_free_path_along_worst_axis_1e-16_ohm_m2": 32.6}, "ground_state": {"method": "r²SCAN", "program": "dft", "energy_above_hull_meV_per_atom": 0, "magnetic_order": "none"}, "notes_on_the_results": {"notes": ["The plasma frequency is 5.31 eV in the ab plane and 3.30 along c, with a root mean square of 4.74. On their own k-mesh, these sums have 0.37 states per eV and atom at the Fermi level.", "The resistivity times λ is 12.5 × 10⁻¹⁶ Ω m² in the ab plane and 32.6 along c, with a harmonic mean of 15.7."]}, "run_times": {"this_property": ["r²SCAN single point with band energies (10 atoms, 256 k-points, bands at 50 k-points): 22 s on 4 vCPUs (AMD EPYC).", "r²SCAN single point with band energies, 4 runs (10 atoms, 256 k-points): from 12 s (bands at 105 k-points) to 23 s (bands at 320 k-points) on 16 vCPUs (AMD EPYC), summing to 72 s.", "BoltzTraP2, band interpolation and Boltzmann transport, 3 runs (10 atoms, 5 bands): from 6 s (105 irreducible k-points) to 9 s (252 irreducible k-points) on 4 vCPUs (AMD EPYC), summing to 23 s.", "Together these used 22 vCPU-minutes."]}}